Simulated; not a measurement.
{"formula": "ScRhCuZn", "space_group": "I-4m2", "property": "plasma frequency and Fermi velocity", "method": {"name": "r²SCAN", "program": "The DFT code and BoltzTraP2 26.3.1", "known_error": "In our tests on 28 metals, its plasma frequencies missed the measured ones by 13% in the median and were mostly too high, most of all in the magnets Fe and FeSn, at 1.7 and 2.6 times the measured."}, "notes": ["BoltzTraP2 interpolated the bands from 301 irreducible k-points. The sums over the Fermi surface are at 300 K, without spin–orbit coupling. The plasma frequency is Drude's, unscreened. All electrons are taken to have one mean free path λ, which isn't calculated. Correlations that make electrons heavier are left out."], "structure": {"cell": {"a": 4.006, "c": 7.294}, "sites": [["Sc", "2a", 0, 0, 0], ["Rh", "2c", 0, 0.5, 0.25], ["Cu", "2d", 0, 0.5, 0.75], ["Zn", "2b", 0, 0, 0.5]], "relaxed_in": "r²SCAN", "starting_structure": "a calculated one from the Alexandria database"}, "values": {"plasma_frequency_eV": 4.81, "rms_fermi_velocity_1e5_m_per_s": 5.71, "resistivity_times_mean_free_path_1e-16_ohm_m2": 12.6, "lowest_plasma_frequency_eV": 3.52, "highest_plasma_frequency_eV": 6.68, "resistivity_times_mean_free_path_along_best_axis_1e-16_ohm_m2": 6.44, "resistivity_times_mean_free_path_along_worst_axis_1e-16_ohm_m2": 24.0}, "ground_state": {"method": "r²SCAN", "program": "dft", "energy_above_hull_meV_per_atom": 98, "magnetic_order": "none"}, "notes_on_the_results": {"notes": ["The plasma frequency is 3.52 eV in the ab plane and 6.68 along c, with a root mean square of 4.81. On their own k-mesh, these sums have 0.40 states per eV and atom at the Fermi level.", "The resistivity times λ is 24.0 × 10⁻¹⁶ Ω m² in the ab plane and 6.44 along c, with a harmonic mean of 12.6."]}, "run_times": {"this_property": ["r²SCAN single point with band energies, 3 runs (4 atoms, 800 k-points): from 18 s (bands at 163 k-points) to 29 s (bands at 320 k-points) on 4 vCPUs (Intel Xeon), summing to 70 s.", "BoltzTraP2, band interpolation and Boltzmann transport, 2 runs (4 atoms, 3 bands): 7 s (163 irreducible k-points) and 8 s (301 irreducible k-points) on 4 vCPUs (AMD EPYC).", "Together these used 5.7 vCPU-minutes."]}}